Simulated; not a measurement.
{"formula": "HfAg2", "space_group": "I4/mmm", "property": "electric field gradients and quadrupole couplings", "method": {"name": "r²SCAN", "program": "dft", "known_error": "In our tests on 74 crystals, none a known magnet or with a U, 83 quadrupole couplings lay typically 10% from the measured ones, but small ones can be far off, and in four salts with nearly degenerate d orbitals Fe's Mössbauer splittings were mostly 1.6 to 3 times too large."}, "notes": ["The gradients are for atoms at rest. Vzz is the tensor's principal value of largest size. A coupling is the size of eQVzz/h, for the isotope's tabulated quadrupole moment Q (Stone, IAEA, INDC(NDS)-0833, 2021).", "Spin–orbit coupling is left out, which can move the gradients at and beside Hf. In our tests it moved some heavy elements' by next to nothing, and Bi's in Bi₂Se₃ by over half.", "The gradients are those of the magnetic state, whose order, uneven filling of the orbitals or slight distortion can give a site a gradient or an asymmetry that the structure's symmetry forbids. Where it makes a site's atoms differ, the largest is given. An NQR line leaves out the hyperfine field of that order, which would split it."], "caution": "Some of these results are doubtful; see the notes after them.", "structure": {"cell": {"a": 3.507, "c": 8.98}, "sites": [["Hf", "2a", 0, 0, 0], ["Ag", "4e", 0, 0, 0.3287]], "relaxed_in": "r²SCAN", "starting_structure": "a calculated one from the Alexandria database"}, "values": {"sites": {"Hf": {"Vzz_1e21_V_per_m2": 9.81, "asymmetry": 0.0, "Vzz_axis": "along c (towards a neighbouring Ag)", "isotope": "177Hf", "quadrupole_coupling_size_MHz": 800, "highest_NQR_line_MHz": 171}, "Ag": {"Vzz_1e21_V_per_m2": -0.04}}}, "ground_state": {"method": "r²SCAN", "program": "dft", "energy_above_hull_meV_per_atom": 87, "magnetic_order": "ferromagnetic", "kind_of_order_is_decided_in_this_method": false}, "notes_on_the_results": {"notes": ["At Ag, a coarser mesh of k-points may change the gradient by up to a quarter, or by 0.04 × 10²¹ V/m² where it is small.", "At Ag the asymmetry comes out as 0.00. Only Vzz is given as a value, and it shows only that the gradient is near zero, since in a metal so small a one may be mostly the k-mesh's noise.", "The remaining notes are on the crystal's structure and ground state.", "The magnetic order is undecided, since the lowest states are too close to rank with confidence. DFT often gives a metal weak moments that the real one lacks, so this one's may not be real."]}, "run_times": {"this_property": ["r²SCAN single point with electric field gradients, 2 runs (3 atoms, spin-polarised): 48 s (6,912 k-points) and 1.7 min (18,432 k-points) on 16 vCPUs (Intel Xeon)."]}}